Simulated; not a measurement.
{"formula": "TlIn2UCl8", "space_group": "P2/m", "property": "magnetic ground state among collinear orders", "method": {"name": "r²SCAN+rVV10", "program": "dft", "known_error": "On compounds of Ce, Yb and the actinides in our tests, it told rightly whether a magnet has a net moment or is an antiferromagnet in 29 of 41, and gave moments to 30 of 43 that have no magnetic order. Its competing phases and elements may have used any of our builds. Put on one zero, their energies agreed within 0.13 meV per atom in nine of ten, but about one magnetic run in fifty ended in another state."}, "notes": ["The moments are spins alone, and a site's is that within a sphere whose radius is about 0.4 of its atom's shortest bond.", "A label such as Cl2 counts that element's sites, in the structure's order.", "The values with spin–orbit coupling rest on a further run, with no atom moved and the spins started along c. All the others leave it out. A small change in an actinide's spin doesn't show that the coupling matters little.", "A partly filled 5f shell has several states in r²SCAN, and a calculation can end in one that is up to 0.1 eV per atom above the lowest, with another gap and another ranking of the magnetic orders. In our tests against measurement, r²SCAN bound uranium's fluorides and chlorides too strongly, by 0.06 to 0.24 eV per atom, and most at its highest valences.", "The moments on uranium are the spins alone, without the orbital moment, which opposes the spin and is usually as large or larger. The real moments on uranium, and their order, may be quite different, or they may vanish.", "r²SCAN puts the filled 5f levels of uranium too high and the empty ones too low, so the real gap may be much wider than r²SCAN's, as it was by 1.5 to 2 eV in our tests of three dioxides."], "caution": "Some of these results are doubtful; see the notes after them.", "structure": {"cell": {"a": 5.811, "b": 9.322, "c": 7.331, "beta": 106.23}, "sites": [["Tl", "1a", 0, 0, 0], ["In", "2l", 0.5, 0.2251, 0.5], ["U", "1b", 0, 0.5, 0], ["Cl", "2m", 0.541, 0, 0.2591], ["Cl", "2n", 0.4253, 0.5, 0.205], ["Cl", "4o", 0.0585, 0.2996, 0.7771]], "relaxed_in": "r²SCAN+rVV10", "starting_structure": "a calculated one from the Alexandria database"}, "values": {"magnetic_order": "ferromagnetic", "kind_of_order_is_decided_in_this_method": false, "net_moment_μB_per_formula_unit": 1.0, "magnetisation_T": 0.031, "site_moments_μB": {"U": 1.16, "Cl2": -0.04, "Cl3": -0.04}, "with_spin_orbit": {"sizes_of_spin_moments_μB": {"U": 1.05}, "net_spin_moment_μB_per_formula_unit": 0.93}, "without_it_on_the_same_k_points": {"sizes_of_spin_moments_μB": {"U": 1.16}, "net_spin_moment_μB_per_formula_unit": 1.0}, "list_of_orders": [{"order": "spins opposed in all of the U–U pairs at 5.81 Å, none at 7.33 Å and none at 9.32 Å", "energy_meV_per_magnetic_atom": -1.7}, {"order": "spins opposed in all of the U–U pairs at 5.81 Å, none at 7.33 Å and all at 9.32 Å", "energy_meV_per_magnetic_atom": -1.7}, {"order": "spins opposed in none of the U–U pairs at 5.81 Å, all at 7.33 Å and all at 9.32 Å", "energy_meV_per_magnetic_atom": -1.6}, {"order": "spins opposed in none of the U–U pairs at 5.81 Å, all at 7.33 Å and none at 9.32 Å", "energy_meV_per_magnetic_atom": -1.6}, {"order": "parallel spins", "energy_meV_per_magnetic_atom": 0}]}, "ground_state": {"method": "r²SCAN+rVV10", "program": "dft", "energy_above_hull_meV_per_atom": 149}, "notes_on_the_results": {"notes": ["By their coarse meshes of k-points, the list's energies can be several meV off.", "The crystal's relaxation moved far from the starting structure.", "The magnetic order is undecided, since the lowest states are too close to rank with confidence. The values are for one of them.", "This is the lowest state found from 13 collinear starts. The list's distances and energies, per U, are from rougher runs with fewer k-points, on the structure relaxed from parallel spins. With the two compared states relaxed and with the full k-points, the lowest of them no longer lies lower. In the rougher runs, an opposed order at −1.7 meV per U has a gap in r²SCAN+rVV10 that is 0.11 eV wider than parallel spins'. The list leaves out further states, from −0.1 up."]}}